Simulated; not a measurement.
{"formula": "Y8Ge3TeSe4", "space_group": "R-3m", "property": "electric field gradients and quadrupole couplings", "method": {"name": "r²SCAN+rVV10", "program": "dft", "known_error": "In our tests on 74 crystals, 83 quadrupole couplings of various elements lay typically 10% from the measured ones, and within 25% four times in five, though small ones can be far off."}, "notes": ["The gradients are for atoms at rest. Vzz is the tensor's principal value of largest size. A coupling is the size of eQVzz/h, for the isotope's tabulated quadrupole moment Q (Stone, IAEA, INDC(NDS)-0833, 2021). A site's number counts its element's sites in the structure's order.", "Spin–orbit coupling is left out, which can move the gradients at and beside Te. In our tests it moved some heavy elements' by next to nothing, and Bi's in Bi₂Se₃ by over half."], "caution": "Some of these results are doubtful; see the notes after them.", "structure": {"cell": {"a": 8.301, "c": 20.242}, "sites": [["Y", "6c", 0, 0, 0.2454], ["Y", "18h", 0.1588, 0.8412, 0.0856], ["Ge", "9d", 0.5, 0, 0.5], ["Te", "3b", 0, 0, 0.5], ["Se", "3a", 0, 0, 0], ["Se", "9e", 0.5, 0, 0]], "relaxed_in": "r²SCAN+rVV10", "starting_structure": "a calculated one from the Alexandria database"}, "values": {"sites": {"Y1": {"Vzz_1e21_V_per_m2": 0.83, "asymmetry": 0.0}, "Y2": {"Vzz_1e21_V_per_m2": 2.8, "asymmetry": 0.41}, "Ge": {"Vzz_1e21_V_per_m2": -1.0, "asymmetry": 0.47, "Vzz_axis": "at right angles to c", "isotope": "73Ge", "quadrupole_coupling_size_MHz": 4.76, "highest_NQR_line_MHz": 0.778}, "Te": {"Vzz_1e21_V_per_m2": 2.74, "asymmetry": 0.0}, "Se1": {"Vzz_1e21_V_per_m2": -2.0, "asymmetry": 0.0}, "Se2": {"Vzz_1e21_V_per_m2": -3.12, "asymmetry": 0.33}}}, "ground_state": {"method": "r²SCAN+rVV10", "program": "dft", "energy_above_hull_meV_per_atom": 26, "magnetic_order": "none"}, "notes_on_the_results": {"notes": ["By Löwdin's projections, Ge's p orbital along the axis of Vzz holds 1.14 electrons, and the two across it 1.15 each on average. These counts move charge from anions to cations, so they compare only between sites with like neighbours, and to about 0.03 electron. In our tests an imbalance of under 0.2 electron followed the gradient poorly.", "At Y1, Y2, Te, Se1 and Se2, a coarser mesh of k-points may change the gradient by up to a quarter, or by 0.04 × 10²¹ V/m² where it is small."]}, "run_times": {"this_property": ["r²SCAN+rVV10 single point with electric field gradients, 2 runs (16 atoms): 16 s (6×6×6 k-mesh) and 24 s (8×8×8 k-mesh) on 16 vCPUs (AMD EPYC).", "r²SCAN+rVV10 single point (16 atoms, 8×8×8 k-mesh): 32 s on 16 vCPUs (AMD EPYC).", "Together these used 19 vCPU-minutes."]}}